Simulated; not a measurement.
{"formula": "NiV3O8", "space_group": "P1", "property": "spontaneous polarisation and its reversal", "method": {"name": "r²SCAN+U (U = 2.4 eV on Ni and 1 eV on V), with a search for a non-polar structure from which the Berry phase could be followed, at 0 K", "program": "The DFT code, with our own scripts for that search", "known_error": "The error of these figures isn't known, since our tests against measurement counted no such run."}, "notes": ["Of six far references that were found, DFT was given only the one that a learned potential, PET-OMat, chose after relaxing each itself. No value here is the potential's.", "The search can miss a real ferroelectric, as in our tests it did NaNO₂, which reverses by turning its groups.", "The remaining notes are on the crystal's structure and ground state.", "In our tests on oxides, the gap in r²SCAN with a U missed measured ones by 0.5 eV on average, and was about as often too wide as too narrow.", "r²SCAN+U can choose the wrong magnetic order, or give one to a crystal that really has none."], "caution": "Some of these results are doubtful; see the notes after them.", "values": {"spontaneous_polarisation_μC_per_cm2": null, "switching_barrier_upper_bound_meV_per_atom": null, "polar_well_depth_upper_bound_meV_per_atom": null, "ideal_switching_field_upper_bound_MV_per_cm": null}, "structure": {"cell": {"a": 3.796, "b": 6.261, "c": 6.298, "alpha": 74.3, "beta": 89.87, "gamma": 72.44}, "sites": [["Ni", "1a", 0, 0, 0], ["V", "1a", 0.5795, 0.828, 0.396], ["V", "1a", 0.7534, 0.6079, 0.9815], ["V", "1a", 0.8797, 0.2129, 0.4138], ["O", "1a", 0.0441, 0.9005, 0.3517], ["O", "1a", 0.1702, 0.6491, 0.9855], ["O", "1a", 0.4182, 0.1525, 0.3794], ["O", "1a", 0.5441, 0.9052, 0.0588], ["O", "1a", 0.6432, 0.7034, 0.6805], ["O", "1a", 0.7376, 0.5183, 0.3314], ["O", "1a", 0.8484, 0.3159, 0.0434], ["O", "1a", 0.9219, 0.142, 0.6801]], "relaxed_in": "r²SCAN+U (U = 2.4 eV on Ni and 1 eV on V)", "starting_structure": "a calculated one from the Alexandria database"}, "ground_state": {"method": "r²SCAN+U", "program": "dft", "energy_above_hull_meV_per_atom": 51, "magnetic_order": "ferromagnetic", "kind_of_order_is_decided_in_this_method": false}, "notes_on_the_results": {"notes": ["This run failed a check, so its figures are only in these notes, as calculated, and aren't given as values. The non-polar structure that was found is so distant that, without a firm path to it, it says little of the polar well.", "No polarisation or barrier is given. The reference is a non-polar structure halfway to the reversed crystal, but its moments aren't the crystal's. Each atom is taken straight to a nearby place of its kind in the reversed copy, so routes on which a group turns far, and most on which layers slide, aren't tried.", "Relaxed with its symmetry held, the reference has space group C2/m, and came out 318 meV per atom above the crystal.", "With its own axes and origin, it has a = 5.723 Å, b = 12.859 Å, c = 3.495 Å and beta = 90.15°, with Ni at 2a (0, 0, 0), V at 2b (0, 0.5, 0), V at 4e (0.25, 0.25, 0), O at 4f (0.25, 0.25, 0.5), O at 4g (0, 0.1525, 0), O at 4g (0, 0.3481, 0) and O at 4i (0.2777, 0, 0.3643).", "The reference lies so high that it says little of how firmly the crystal is polar, and no depth is given for the polar well.", "The search found only far references, which take a large shear, or a shift of over 1.2 Å for some atom or 0.56 Å as a root mean square. A real crystal may well not switch by so long a route.", "With a U this crystal's electrons have several states, which weren't searched again in the reference. That could therefore lie lower, so its energy, the well's depth and the field aren't given as values. Where a reference slides back into the crystal, it is relaxed again from a symmetric filling of the orbitals, which can leave it tens of meV per atom too high.", "The remaining notes are on the crystal's structure and ground state.", "The crystal's relaxation began in space group Cm with 12 atoms in the primitive cell, and didn't keep that symmetry.", "The magnetic order is undecided, since the lowest states are too close to rank with confidence."]}, "run_times": {"this_property": ["The learned potential PET-OMat, screening of polarisation-switching paths (12 atoms, 6 paths): 45 s on 4 vCPUs (AMD EPYC).", "r²SCAN+U relaxation, 2 runs (12 atoms, spin-polarised): 16 s (150 k-points, 2 steps) and 1.8 min (128 k-points, 27 steps) on 16 vCPUs (AMD EPYC).", "r²SCAN+U single point (12 atoms, 320 k-points, spin-polarised): 27 s on 16 vCPUs (AMD EPYC).", "r²SCAN+U single point with band energies, 2 runs (12 atoms, 320 k-points, spin-polarised): 27 s (bands at 15 k-points) and 32 s (bands at 285 k-points) on 16 vCPUs (AMD EPYC).", "Together these used 58 vCPU-minutes."]}}